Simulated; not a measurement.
{"fragment": "CH2N", "formula": "CH2N", "face": "Al₃Sc(111)", "about": "Part of a network of reactions for the thermal atomic layer deposition of Al3Sc on itself. The slab was cut from the crystal at rev-vdW-DF2's lattice (a = 4.094 Å), and is 7.3 Å thick, with its lowest 50% of atoms held and Al and Sc outermost. In rev-vdW-DF2 it had the lowest surface energy of 9 endings of 5 low-index faces that aren't polar, each in its smallest cell, at chemical potentials midway between those of the film's equilibria with its two neighbouring solids. In rev-vdW-DF2's tests of this slab with Cl, CO and an adatom, a finer k-mesh than the energies' moved an energy of adsorption by up to 0.03 eV (2.3%), a wider cell (where the site was the same) by 0.04 eV (2.8%), and more held layers by 0.11 eV (7.6%), where the percentages are of those energies' mean size.", "method": "Plane-wave PAW DFT. rev-vdW-DF2 made the structures and vibrations, from starts that learned potentials proposed, and r²SCAN+rVV10, optB88-vdW and RPBE are single points on those structures. optB88-vdW is close kin to rev-vdW-DF2, so their agreement shows little, and RPBE has no dispersion, so it binds large fragments too weakly. A star marks what is adsorbed. Each fragment is alone in its cell on a clean face, where a film that grows is crowded and rough. Energies are electronic, with no zero-point energy unless they say so. The slab is Al48Sc16, with its lowest 32 atoms held, in a cell of 1.16 nm² by 22.5 Å, with a dipole correction. Its k-mesh is 2×2 shifted for structures and 3×3 shifted for energies, which are extrapolated from a Gaussian smearing of 0.2 eV. Each energy had a search for lower electronic states. rev-vdW-DF2's also tested for a magnet, and the other methods have spin only where it found one. Free molecules and solids were relaxed in rev-vdW-DF2 too, in cells and meshes of their own, and each method has one cutoff for them and the slab. Atoms count as bonded within 1.22 times the sum of their covalent radii plus 0.1 Å, and hollows of different stacking aren't told apart. Wavenumbers are with the slab held still, so by the reduced mass the stretch of a bond to one of its atoms is too low, by up to about half where that atom is much the lighter.", "search": "The learned potential PET-MAD relaxed 40 starts, which were made by docking it at random sites. It then tried 16 changes to the lowest. Another learned potential relaxed 96 more starts. DFT relaxed 5 of the proposed structures.", "known_errors": ["Against 9 binding energies of H, O and small molecules on Ru, Rh and Ir, derived from measurements, the mean absolute error was 0.33 eV (29% of the mean size) in rev-vdW-DF2, 0.49 (43%) in r²SCAN+rVV10, 0.33 (29%) in optB88-vdW and 0.29 (25%) in RPBE. In rev-vdW-DF2, all of them were too strong. RPBE's error is mostly that of NH₃ and two alkanes, which it binds too weakly or not at all. In rev-vdW-DF2, 7 differences between them of over 0.2 eV (0.61 on average) were 25% off, and 100% had the right sign. So rev-vdW-DF2 missed our pass mark (0.2 eV and 25%, with differences under 50% off and 85% right in sign). Trends between faces are barely tested. No measured case had a halogen, a precursor or a large ligand, or was on Mo or a compound.", "A random 75 early fragments were searched again, about three times as hard and from another seed. In rev-vdW-DF2 that found a state over 0.1 eV lower (3% of a mean formation energy) in 6 of them, by at most 0.8 eV. The larger ones among them had had about 50 to 65 starts on PET-MAD, where later ones have 112."], "formation_energy_eV": {"reaction": "CH4(g) + NH3(g) → CH2N* + 2.5 H2(g)", "rev-vdW-DF2": 0.79, "r²SCAN+rVV10": 1.03, "optB88-vdW": 0.66, "RPBE": 1.56, "range": "0.90 eV, 89% of their mean size (0.37 eV without RPBE)", "signs": "agree"}, "in_rev-vdW-DF2": {"bonded": "C to 1 Sc; N to 2 Al and 1 Sc", "bonds_to_the_slab_Å": {"C1–Sc(s)": [2.45], "N4–Al(s)": [1.94, 1.94], "N4–Sc(s)": [2.29]}, "own_bonds_Å": {"C1–H2": 1.09, "C1–H3": 1.09, "C1–N4": 1.35}, "bader_charge_e": -1.5, "bader_charges_e": {"C1": 0.27, "H2": 0.03, "H3": 0.03, "N4": -1.82}, "work_function_eV": {"clean": 4.43, "with_it": 4.31}, "d_band_centre_of_the_bonded_atoms_when_clean_eV": 1.95, "largest_move_of_a_slab_atom_Å": 0.1, "wavenumbers_cm-1": "130 199 318 373 396 484 703 1120 1223 1452 2982 3073", "poses_and_their_eV_above_it_on_the_structures_mesh": [["C to 1 Sc; N to 2 Al and 1 Sc", 0.0], ["C to 1 Sc; N to 2 Al and 1 Sc", 0.05], ["C to 1 Al; N to 2 Al and 1 Sc", 0.08], ["C to 1 Sc; N to 2 Al and 1 Sc", 0.1], ["C to 1 Sc; N to 2 Al and 1 Sc", 0.11]], "structure_Å": "C1 0.00 0.00 2.11; H2 0.20 -0.95 2.62; H3 -0.67 0.70 2.61; N4 0.83 0.44 1.13; Sc(s) -0.80 -0.51 -0.15; Al(s) 2.12 -0.54 0.07; Al(s) 0.66 2.04 0.06"}, "run_times": ["a search for a fragment's poses with the learned potential PET-MAD (68 atoms): 240 s on 16 vCPUs (AMD EPYC).", "relaxations with a learned potential, and not DFT (68 atoms): 12 s on one shared H100.", "rev-vdW-DF2 relaxation of a slab, 6 runs (64 to 68 atoms): 17 to 136 s each on 16 vCPUs (AMD EPYC).", "rev-vdW-DF2 single point on a slab, with a search for lower electronic states, 3 runs (64 to 68 atoms): 12 to 158 s each on 16 vCPUs (AMD EPYC).", "r²SCAN+rVV10 single point on a slab, with a search for lower electronic states, 2 runs (64 to 68 atoms): 69 to 95 s each on 16 vCPUs (AMD EPYC).", "optB88-vdW single point on a slab, with a search for lower electronic states, 2 runs (64 to 68 atoms): 29 to 44 s each on 16 vCPUs (AMD EPYC).", "RPBE single point on a slab, with a search for lower electronic states, 2 runs (64 to 68 atoms): 25 to 28 s each on 16 vCPUs (AMD EPYC).", "rev-vdW-DF2 force constants of an adsorbate by finite differences in the DFT code (68 atoms): 208 s on 16 vCPUs (AMD EPYC)."]}